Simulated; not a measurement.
{"formula": "Sr2Rh4AuSb3", "space_group": "P-4m2", "property": "electric field gradients and quadrupole couplings", "method": {"name": "r²SCAN", "program": "dft", "known_error": "These runs use the DFT code's usual PAW data, as the ground state did."}, "notes": ["The gradients are for atoms at rest. Vzz is the tensor's principal value of largest size. A coupling is the size of eQVzz/h, for the isotope's tabulated quadrupole moment Q (Stone, IAEA, INDC(NDS)-0833, 2021). A site's number counts its element's sites in the structure's order.", "Spin–orbit coupling is left out, which can move the gradients at and beside Au and Sb. In our tests it moved some heavy elements' by next to nothing, and Bi's in Bi₂Se₃ by over half.", "The gradients are those of the magnetic state, whose order, uneven filling of the orbitals or slight distortion can give a site a gradient or an asymmetry that the structure's symmetry forbids. Where it makes a site's atoms differ, the largest is given. An NQR line leaves out the hyperfine field of that order, which would split it."], "caution": "The crystal's structure or ground state is in some doubt; see the notes after the results.", "values": {"sites": {"Sr": {"Vzz_1e21_V_per_m2": 0.85, "asymmetry": 0.68, "isotope": "87Sr", "quadrupole_coupling_size_MHz": 6.26, "highest_NQR_line_MHz": 1.0}, "Rh1": {"Vzz_1e21_V_per_m2": -1.46, "asymmetry": 0.0}, "Rh2": {"Vzz_1e21_V_per_m2": 0.46, "asymmetry": 0.0}, "Rh3": {"Vzz_1e21_V_per_m2": 0.87, "asymmetry": 0.09}, "Au": {"Vzz_1e21_V_per_m2": 4.44, "asymmetry": 0.0, "Vzz_axis": "along c", "isotope": "197Au", "quadrupole_coupling_size_MHz": 58.7, "highest_NQR_line_MHz": 29.3}, "Sb1": {"Vzz_1e21_V_per_m2": -12.5, "asymmetry": 0.0, "isotope": "121Sb", "quadrupole_coupling_size_MHz": 164, "highest_NQR_line_MHz": 49.3}, "Sb2": {"Vzz_1e21_V_per_m2": -8.05, "asymmetry": 0.44, "isotope": "121Sb", "quadrupole_coupling_size_MHz": 106, "highest_NQR_line_MHz": 30.6}}}, "structure": {"cell": {"a": 4.521, "c": 10.606}, "sites": [["Sr", "2g", 0, 0.5, 0.2563], ["Rh", "1a", 0, 0, 0], ["Rh", "1b", 0.5, 0.5, 0], ["Rh", "2g", 0, 0.5, 0.6303], ["Au", "1c", 0.5, 0.5, 0.5], ["Sb", "1d", 0, 0, 0.5], ["Sb", "2g", 0, 0.5, 0.8712]], "relaxed_in": "r²SCAN", "starting_structure": "a calculated one from the Alexandria database"}, "ground_state": {"method": "r²SCAN", "program": "dft", "energy_above_hull_meV_per_atom": 31, "magnetic_order": "antiferromagnetic", "kind_of_order_is_decided_in_this_method": false}, "notes_on_the_results": {"notes": ["By Löwdin's projections in the DFT code, Au's d orbitals hold 9.67 electrons, and dxy + dx²−y² − (dxz + dyz)/2 − dz² is −0.02, with z along the axis of Vzz. These counts move charge from anions to cations, so they compare only between sites with like neighbours, and to about 0.03 electron. A positive imbalance makes Vzz more positive, but uneven p orbitals, which aren't counted, often outweigh it.", "The gradient at Au is less sure than the known error says. Those of linear gold(I) were 11 to 38% too small, and those of square-planar gold(III) up to 1.9 mm/s off, most of all where the measured one is near zero.", "At Sr, Rh1, Rh2, Rh3, Sb1 and Sb2, a coarser mesh of k-points may change the gradient by up to a quarter, or by 0.04 × 10²¹ V/m² where it is small.", "The remaining notes are on the crystal's structure and ground state.", "The magnetic order is undecided, since the lowest states are too close to rank with confidence. DFT often gives a metal weak moments that the real one lacks, so this one's may not be real."]}, "run_times": {"this_property": ["r²SCAN single point with electric field gradients (20 atoms, 484 k-points, spin-polarised): 2.8 min on 16 vCPUs (Intel Xeon).", "r²SCAN single point with electric field gradients on a coarser k-mesh as a check (20 atoms, 256 k-points, spin-polarised): 3.3 min on 16 vCPUs (Intel Xeon).", "r²SCAN single point (20 atoms, 256 k-points, spin-polarised): 1.8 min on 16 vCPUs (AMD EPYC).", "Together these used 2.1 vCPU-hours."]}}